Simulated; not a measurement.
{"formula": "Ag2CdSnS4", "space_group": "I-42m", "property": "Bader charges", "method": {"name": "r²SCAN+rVV10, with Bader's analysis of the density", "program": "our DFT code", "known_error": "In our tests on over 100 crystals, our DFT code's and VASP's mean charges of an element differed by 0.01 e in the median, and by about 0.3 e at most, in perchlorates, where our DFT code's match a calculation with all the electrons."}, "notes": ["A Bader charge is not an oxidation state: in a salt it's usually smaller, and in an alloy it also counts how the atoms share the space.", "Our own script averages the atoms' charges, and gives any maximum of the density on a bond between two like atoms of a non-metal or metalloid to those atoms.", "The values leave out spin–orbit coupling.", "The remaining notes are on the crystal's structure and ground state.", "r²SCAN+rVV10 puts Cu's and Ag's filled d levels too high, so such a compound's gap is typically 0.6 to 1.1 eV too narrow, and can close."], "caution": "The crystal's structure or ground state is in some doubt; see the notes after the results.", "values": {"mean_charges_e": {"Ag": 0.43, "Cd": 0.94, "Sn": 1.59, "S": -0.85}, "mean_basin_volumes_Å3": {"Ag": 22.3, "Cd": 20.4, "Sn": 18.7, "S": 27.4}}, "structure": {"cell": {"a": 5.704, "c": 11.89}, "sites": [["Ag", "4d", 0, 0.5, 0.25], ["Cd", "2a", 0, 0, 0], ["Sn", "2b", 0, 0, 0.5], ["S", "8i", 0.24, 0.24, 0.3784]], "relaxed_in": "r²SCAN+rVV10", "starting_structure": "a calculated one from the Alexandria database"}, "ground_state": {"method": "r²SCAN+rVV10", "program": "our DFT code", "energy_above_hull_meV_per_atom": 14, "magnetic_order": "none"}, "notes_on_the_results": {"notes": ["The remaining notes are on the crystal's structure and ground state.", "Another structure of this formula, one from OQMD in space group Pc, lies 7 meV per atom below the crystal."]}, "run_times": {"this_property": ["Our DFT code, r²SCAN+rVV10 single point with Bader charges (8 atoms, 200 k-points): 12 s on 4 vCPUs (AMD EPYC)."]}}